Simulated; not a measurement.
{"formula": "YMg2Ga", "space_group": "P4/mmm", "property": "orbital make-up of the electronic states", "method": {"name": "r²SCAN, with Löwdin's projections of the states", "program": "our DFT code", "known_error": "In our tests on 61 crystals, our DFT code and VASP agreed within 0.05 eV on a centre and 1 point on a share nine times in ten, but another choice of orbitals often changes a share by 10 to 60% of itself, and typically moves a centre by 0.1 eV, or by 0.3 for an early metal's d and 0.7 for a metal's p."}, "notes": ["Our DFT code projects the states on free atoms' orbitals, made orthogonal by Löwdin's method, and our own script averages over energy, so counts and shares are approximate.", "A shell's centre is the mean energy of the middle 80% of its filled states, over all its element's atoms, and its marks are the means around their 10% and 90% points. Its count includes its share of the bonds, so a formally empty shell has one too.", "Energies are from the Fermi level, and states are counted down to −17 eV. A shell may have gaps between its marks, so its centre is a mean and needn't be a level. Weight in a distant band can pull a mark far out, and the centre too.", "Densities of states are of both spins, and are converged to about 5%, except beside narrow peaks and in dips. Those at the Fermi level are averaged over about 0.1 eV, so beside a steep edge they take in its tail.", "The rest of the states lies in shells that aren't named, such as most elements' outer s, or in no orbital, as between the atoms. Most metals' empty p shells aren't projected on, so their neighbours' counts and shares take in part of that weight.", "The d shell of Y is wide enough to take in part of the neighbours' states, so its weight in the filled states and at the Fermi level can be too high."], "structure": {"cell": {"a": 4.342, "c": 4.737}, "sites": [["Y", "1a", 0, 0, 0], ["Mg", "2e", 0, 0.5, 0.5], ["Ga", "1c", 0.5, 0.5, 0]], "relaxed_in": "r²SCAN", "starting_structure": "a calculated one from the Alexandria database"}, "values": {"filled_shells": {"Y 4d": {"electrons_per_atom": 2.6, "centre_eV": -1.44, "lower_mark_eV": -4.5, "upper_mark_eV": -0.3}, "Ga 4s": {"electrons_per_atom": 1.4, "centre_eV": -5.91, "lower_mark_eV": -7.1, "upper_mark_eV": -3.1}, "Ga 4p": {"electrons_per_atom": 2.9, "centre_eV": -1.77, "lower_mark_eV": -4.1, "upper_mark_eV": -0.4}}, "states_at_the_fermi_level_per_eV_per_atom": 0.44, "mean_states_per_eV_per_atom_in_ranges_from_the_fermi_level": {"−1.5 to 0 eV": 0.65, "−0.3 to 0 eV": 0.52, "0 to 0.3 eV": 0.39, "0 to 1.5 eV": 0.37}, "shares_at_the_fermi_level_percent": {"Y 4d": 50, "Ga 4p": 30, "Ga 4s": 1, "the rest": 20}, "states_at_the_fermi_level_per_eV_per_atom_of_its_element": {"Y 4d": 0.87, "Ga 4s": 0.009, "Ga 4p": 0.52}}, "ground_state": {"method": "r²SCAN", "program": "our DFT code", "energy_above_hull_meV_per_atom": 114, "magnetic_order": "none"}, "notes_on_the_results": {"notes": ["Within 1.5 eV of the Fermi level the density of states, per eV and atom and averaged over about 0.1 eV, is highest (0.93) at −0.85 eV. It stays above half of that from −1.28 to −0.08 eV. Within 1.5 eV of the Fermi level it is lowest (0.31) at +0.60 eV."]}, "run_times": {"this_property": ["Our DFT code, r²SCAN single point with density of states (4 atoms, 8×8×8 k-mesh, 3,150-point k-mesh for the density of states): 31 s on 4 vCPUs (Intel Xeon)."]}}